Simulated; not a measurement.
{"material": "Ni5Ge3", "space_group": "C2/c (15)", "method": "Plane-wave PAW DFT in our DFT code, on a perfect, fully ordered crystal, which may really be disordered, or stable only at another pressure or temperature. The main method, r²SCAN, relaxed it at 0 K within its space group, and searched its primitive cell for a lower electronic or magnetic state. Its Fermi surface is in r²SCAN, PBEsol, LAK (the meta-GGA of Lebeda, Aschebrock and Kümmel), HSE06 and r²SCAN with spin–orbit coupling, all from that structure and any moments, with no further search. Spin–orbit coupling is left out unless it's named. The interpolated bands were cut into sheets at a row of energies, for a thermal mean at 295 K, and Chambers's formula was summed over the electrons' semiclassical orbits on them, without magnetic breakdown. Except in any section on phonons, the scattering isn't calculated. Every state is assumed to have either the same mean free path λ or the same relaxation time, whose size then cancels from the weak-field Hall coefficient. In r²SCAN, PBEsol, LAK, HSE06 and r²SCAN with spin–orbit coupling the sheets are the program's coarser ones, since the run with the usual ones failed. The Hall tensors for assumed scattering in r²SCAN, PBEsol, LAK, HSE06 and r²SCAN with spin–orbit coupling, at 295 K, and any bands' parts of them, come instead from further runs, in which our own code summed the weak-field limit of Chambers's formula over the sheets' triangles, with no orbits. Those sheets were cut at the usual accuracy, though in PBEsol, LAK and HSE06 without the program's optional refinement.", "definitions": "The Hall tensor R is that of E = (R B) × J, and is negative for electrons. Its mean is a third of its trace. The Hall density is 1/|eR|, from that mean, and counts the carriers only for a single round pocket. ρλ is the resistivity times an equal path, and its mean is that of the mean conductivity. The Hall mobility is the size of the mean R over the mean resistivity, so in an anisotropic metal it mixes directions. It's left out where the anisotropy is extreme, or puts it above the mobility for every choice of axes. The ballistic conductance is per area of the named plane. x lies along a, y in the plane of a and b, and z at right angles to both.", "tests": "Our tests, as shares of a Hall tensor's largest component (or of 0.5e-10 m³/C, if that is more), for assumed scattering: in the main method, finer meshes and sheets moved about 4,000 metals' tensors at 0 K by a median 0.3%, about one in 100 by over 10%, and the worst by 56%. Our own sum over the triangles stands in for the orbits where the usual sheets failed, where ρλ differs over tenfold between directions, or where the tensors at 0 and 295 K lie very far apart. In PBEsol, VASP with BoltzTraP2 repeated 131 cells of up to 8 atoms within a median 2.5% for equal paths and 5% for equal times, though a tenth were over about 20% off, and the worst 73%. The finer settings moved the mean transverse magnetoresistance at 100 T nm by a median 0.3% of itself and up to 20%, where it's over 0.001%. HSE06's k-mesh is twice as coarse as the others', and neither it nor the phonons' meshes were tested.", "lab_check": "Our Hall coefficients missed their lab check, which was fixed beforehand for equal paths. In 15 nonmagnetic compounds at room temperature, two of them silicides and none an aluminide, the main method's differed from the measured ones by a median 59%, with one sign wrong, and 5 of 14 elements' signs were wrong too. For equal times the compounds' differed by 57%, with no sign wrong. With the phonons' own scattering they differed by 39%, with no sign wrong, in the 14 that gave a value. Most of the measurements are of films or were read off figures, and three doubtful ones were left out. Other studies of three of our worst misses, which we looked for only afterwards, differ from those used by up to tenfold and lie nearer to ours, so these figures may overstate our errors up to twofold.", "series": ["The Ge–Ni system: Hall coefficients"], "doubts": ["Some of these results are doubtful; see the notes after them."], "with_the_phonons'_scattering": "Its phonons weren't calculated, so its stability is unchecked too.", "Hall_coefficient_at_295_K_for_assumed_scattering_1e-10_m3_C": {"r²SCAN": {"equal_mean_free_paths": {"xx": -0.173, "xz": 1.84, "yy": -0.011, "zx": 1.95, "zz": 1.87, "mean": 0.561}, "equal_relaxation_times": {"xx": -0.27, "xz": 1.99, "yy": 0.318, "zx": 2.45, "zz": 1.93, "mean": 0.658}}, "PBEsol": {"equal_mean_free_paths": {"xx": -0.297, "xz": 1.82, "yy": 0.29, "zx": 2.01, "zz": 1.71, "mean": 0.567}, "equal_relaxation_times": {"xx": -0.367, "xz": 1.95, "yy": 0.493, "zx": 2.5, "zz": 1.67, "mean": 0.598}}, "LAK": {"equal_mean_free_paths": {"xx": -0.047, "xz": 1.94, "yy": -0.132, "zx": 1.98, "zz": 1.99, "mean": 0.602}, "equal_relaxation_times": {"xx": -0.028, "xz": 2.05, "yy": 0.28, "zx": 2.44, "zz": 2.1, "mean": 0.785}}, "HSE06": {"equal_mean_free_paths": {"xx": -0.263, "xz": 2.85, "yy": 0.58, "zx": 2.69, "zz": 3.19, "mean": 1.17}, "equal_relaxation_times": {"xx": -0.598, "xz": 2.56, "yy": 0.575, "zx": 2.74, "zz": 2.46, "mean": 0.811}}, "r²SCAN with spin–orbit coupling": {"equal_mean_free_paths": {"xx": -0.238, "xz": 1.91, "yy": 0.186, "zx": 2.01, "zz": 1.93, "mean": 0.626}, "equal_relaxation_times": {"xx": -0.285, "xz": 2.04, "yy": 0.525, "zx": 2.48, "zz": 2.06, "mean": 0.768}}}, "its_mean_for_equal_paths": {"sign": "All 5 methods with a value have it positive, though they share that assumption.", "range_across_methods_1e-10_m3_C": 0.609, "as_percent_of_their_mean_size": 86.0}, "from_that_mean": {"r²SCAN": {"sign": "as of holes", "Hall_density_1e22_per_cm3": 11.1, "Hall_density_per_atom": 1.35, "Hall_mobility_for_each_nm_of_path_cm2_V_s": 0.404}, "PBEsol": {"sign": "as of holes", "Hall_density_1e22_per_cm3": 11.0, "Hall_density_per_atom": 1.33, "Hall_mobility_for_each_nm_of_path_cm2_V_s": 0.41}, "LAK": {"sign": "as of holes", "Hall_density_1e22_per_cm3": 10.4, "Hall_density_per_atom": 1.26, "Hall_mobility_for_each_nm_of_path_cm2_V_s": 0.428}, "HSE06": {"sign": "as of holes", "Hall_density_1e22_per_cm3": 5.33, "Hall_density_per_atom": 0.645, "Hall_mobility_for_each_nm_of_path_cm2_V_s": 0.814}, "r²SCAN with spin–orbit coupling": {"sign": "as of holes", "Hall_density_1e22_per_cm3": 9.97, "Hall_density_per_atom": 1.21, "Hall_mobility_for_each_nm_of_path_cm2_V_s": 0.445}}, "by_band_in_r²SCAN_for_equal_paths": {"about": "The bands near the Fermi level, upwards in energy, but for those with next to no part. Two that a screw axis sticks together on a face of the zone count as one.", "bands": [{"percent_of_the_conductivity": 2.4, "part_of_the_mean_Hall_coefficient_1e-10_m3_C": 0.748}, {"percent_of_the_conductivity": 46.1, "part_of_the_mean_Hall_coefficient_1e-10_m3_C": 4.05}, {"percent_of_the_conductivity": 45.6, "part_of_the_mean_Hall_coefficient_1e-10_m3_C": -2.77}, {"percent_of_the_conductivity": 5.8, "part_of_the_mean_Hall_coefficient_1e-10_m3_C": -1.45}, {"percent_of_the_conductivity": 0.1, "part_of_the_mean_Hall_coefficient_1e-10_m3_C": -0.026}]}, "magnetoresistance": {"about": "The rise of the resistivity in a field, in % and to no finer than 0.001, for equal paths. It depends only on the field times the path. A mean is over fields and currents along x, y and z. These values have no lab check.", "transverse_mean": {"r²SCAN": {"100 T nm": 4.2, "1000 T nm": 88.0}, "PBEsol": {"100 T nm": 4.2, "1000 T nm": 89.0}, "LAK": {"100 T nm": 4.0, "1000 T nm": 86.0}, "HSE06": {"100 T nm": 4.1, "1000 T nm": 85.0}, "r²SCAN with spin–orbit coupling": {"100 T nm": 3.9, "1000 T nm": 87.0}}, "longitudinal_mean": {"r²SCAN": {"100 T nm": 2.1, "1000 T nm": 36.0}, "PBEsol": {"100 T nm": 2.2, "1000 T nm": 36.0}, "LAK": {"100 T nm": 2.1, "1000 T nm": 35.0}, "HSE06": {"100 T nm": 2.1, "1000 T nm": 35.0}, "r²SCAN with spin–orbit coupling": {"100 T nm": 2.0, "1000 T nm": 35.0}}, "in_r²SCAN_at_100_T_nm": {"field along x": {"current along x": 2.1, "current along y": 3.6, "current along z": 4.6}, "field along y": {"current along x": 4.1, "current along y": 1.9, "current along z": 4.5}, "field along z": {"current along x": 4.2, "current along y": 3.9, "current along z": 2.4}}}, "Fermi_surface": {"r²SCAN": {"rho_lambda_1e-16_ohm_m2": {"xx": 15.0, "xz": -0.213, "yy": 12.8, "zx": -0.213, "zz": 14.0, "mean": 13.9}, "mean_speed_1e5_m_s": 3.49, "ballistic_conductance_1e15_S_m2": {"(001)": 0.528, "(100)": 0.522, "(010)": 0.565, "(110)": 0.557, "(101)": 0.533, "(011)": 0.55, "(111)": 0.548}}, "PBEsol": {"rho_lambda_1e-16_ohm_m2": {"xx": 15.5, "xz": -0.24, "yy": 12.6, "zx": -0.24, "zz": 13.8, "mean": 13.8}, "mean_speed_1e5_m_s": 3.3, "ballistic_conductance_1e15_S_m2": {"(001)": 0.535, "(100)": 0.519, "(010)": 0.574, "(110)": 0.561, "(101)": 0.539, "(011)": 0.558, "(111)": 0.554}}, "LAK": {"rho_lambda_1e-16_ohm_m2": {"xx": 14.7, "xz": -0.17, "yy": 13.3, "zx": -0.17, "zz": 14.3, "mean": 14.1}, "mean_speed_1e5_m_s": 3.52, "ballistic_conductance_1e15_S_m2": {"(001)": 0.52, "(100)": 0.522, "(010)": 0.55, "(110)": 0.549, "(101)": 0.525, "(011)": 0.539, "(111)": 0.539}}, "HSE06": {"rho_lambda_1e-16_ohm_m2": {"xx": 13.9, "xz": 0.0467, "yy": 14.5, "zx": 0.0467, "zz": 14.8, "mean": 14.4}, "mean_speed_1e5_m_s": 5.04, "ballistic_conductance_1e15_S_m2": {"(001)": 0.502, "(100)": 0.528, "(010)": 0.515, "(110)": 0.526, "(101)": 0.509, "(011)": 0.515, "(111)": 0.515}}, "r²SCAN with spin–orbit coupling": {"rho_lambda_1e-16_ohm_m2": {"xx": 15.2, "xz": -0.224, "yy": 13.0, "zx": -0.224, "zz": 14.2, "mean": 14.1}, "mean_speed_1e5_m_s": 3.44, "ballistic_conductance_1e15_S_m2": {"(001)": 0.521, "(100)": 0.516, "(010)": 0.558, "(110)": 0.55, "(101)": 0.526, "(011)": 0.543, "(111)": 0.541}}}, "at_0_K": {"Hall_coefficient_1e-10_m3_C": {"r²SCAN": {"equal_mean_free_paths": {"xx": -0.59, "xz": 2.18, "yy": -0.219, "zx": 2.17, "zz": 2.36, "mean": 0.517}, "equal_relaxation_times": {"xx": -0.309, "xz": 2.2, "yy": -0.069, "zx": 2.61, "zz": 2.38, "mean": 0.668}}}, "largest_change_of_a_component_with_finer_meshes_and_sheets_in_r²SCAN": {"equal_mean_free_paths": {"1e-10_m3_C": 0.002, "percent_of_the_largest_component": 0.1}, "equal_relaxation_times": {"1e-10_m3_C": 0.009, "percent_of_the_largest_component": 0.3}}}, "copper_calculated_likewise": {"Hall_coefficient_at_295_K_1e-10_m3_C": {"with_the_phonons'_scattering": {"r²SCAN": -0.399, "PBEsol": -0.389, "RPBE": -0.477}, "equal_mean_free_paths": {"r²SCAN": -0.357, "PBEsol": -0.358, "LAK": -0.35, "HSE06": -0.375}, "equal_relaxation_times": {"r²SCAN": -0.452, "PBEsol": -0.453, "LAK": -0.444, "HSE06": -0.472}}, "transverse_magnetoresistance_at_100_T_nm_percent": {"r²SCAN": 0.027, "PBEsol": 0.027, "LAK": 0.027, "HSE06": 0.028}}, "structure_in_r²SCAN": {"conventional_cell": {"lengths_A": [10.7247, 6.6736, 6.3086], "angles_deg": [90.0, 120.94, 90.0]}, "primitive_vectors_A": [[5.3624, -3.3368, 0.0], [5.3624, 3.3368, 0.0], [-3.2432, 0.0, 5.4112]], "fractional_sites": [["Ni", 0.0, 0.5, 0.0], ["Ni", 0.5, 0.0, 0.5], ["Ni", 0.8292, 0.3168, 0.1457], ["Ni", 0.6832, 0.1708, 0.3543], ["Ni", 0.1708, 0.6832, 0.8543], ["Ni", 0.3168, 0.8292, 0.6457], ["Ni", 0.7604, 0.5874, 0.5858], ["Ni", 0.4126, 0.2396, 0.9142], ["Ni", 0.2396, 0.4126, 0.4142], ["Ni", 0.5874, 0.7604, 0.0858], ["Ge", 0.3965, 0.6035, 0.25], ["Ge", 0.6035, 0.3965, 0.75], ["Ge", 0.0847, 0.217, 0.5487], ["Ge", 0.783, 0.9153, 0.9513], ["Ge", 0.9153, 0.783, 0.4513], ["Ge", 0.217, 0.0847, 0.0487]]}, "notes_on_the_results": {"doubts": ["In HSE06 the program warned of a possible lower state, with a gap or unpaired spins, though true metals can get that warning too. None was searched for.", "In r²SCAN its bands' parts of the mean Hall coefficient for equal paths nearly cancel, so unequal scattering could change even its sign."]}, "run_times": ["r²SCAN relaxation of the crystal, with a search for lower electronic states, in our DFT code (16 atoms): 935 s on 32 vCPUs (AMD EPYC 9755).", "r²SCAN Fermi sheets at 295 K, with their orbits in a magnetic field, in our DFT code, in which at least one calculation stopped for want of memory: 525 s on 16 vCPUs (Intel Xeon).", "r²SCAN Fermi sheets at 295 K, with their orbits in a magnetic field, in our DFT code (16 atoms): 542 s on 16 vCPUs (AMD EPYC 9755).", "r²SCAN Fermi sheets at 0 K, with their orbits in a magnetic field, in our DFT code, 2 runs (16 atoms): 196 to 509 s each on 16 vCPUs (Intel Xeon).", "PBEsol Fermi sheets at 295 K, with their orbits in a magnetic field, in our DFT code, in which at least one calculation stopped for want of memory: 395 s on 16 vCPUs (AMD EPYC 9755).", "PBEsol Fermi sheets at 295 K, with their orbits in a magnetic field, in our DFT code (16 atoms): 108 s on 16 vCPUs (AMD EPYC).", "LAK Fermi sheets at 295 K, with their orbits in a magnetic field, in our DFT code, in which at least one calculation stopped for want of memory: 264 s on 16 vCPUs (AMD EPYC).", "LAK Fermi sheets at 295 K, with their orbits in a magnetic field, in our DFT code (16 atoms): 160 s on 16 vCPUs (AMD EPYC).", "HSE06 Fermi sheets at 295 K, with their orbits in a magnetic field, in our DFT code, in which at least one calculation stopped for want of memory: 630 s on 16 vCPUs (AMD EPYC).", "HSE06 Fermi sheets at 295 K, with their orbits in a magnetic field, in our DFT code (16 atoms): 355 s on 16 vCPUs (AMD EPYC).", "r²SCAN with spin–orbit coupling Fermi sheets at 295 K, with their orbits in a magnetic field, in our DFT code, in which at least one calculation stopped for want of memory, 2 runs: 764 to 1,243 s each on 16 vCPUs (AMD EPYC, Intel Xeon).", "r²SCAN with spin–orbit coupling Fermi sheets at 295 K, with their orbits in a magnetic field, in our DFT code (16 atoms): 359 s on 32 vCPUs (AMD EPYC 9755).", "r²SCAN Fermi sheets at 295 K, for the sum over their triangles, in our DFT code, in which at least one calculation stopped for want of memory: 314 s on 16 vCPUs (AMD EPYC).", "r²SCAN Fermi sheets at 295 K, for the sum over their triangles, in our DFT code (16 atoms): 2,126 s on 32 vCPUs (Intel Xeon).", "PBEsol Fermi sheets at 295 K, for the sum over their triangles, in our DFT code, in which at least one calculation stopped for want of memory: 383 s on 16 vCPUs (Intel Xeon).", "PBEsol Fermi sheets at 295 K, for the sum over their triangles, in our DFT code (16 atoms): 295 s on 32 vCPUs (Intel Xeon).", "LAK Fermi sheets at 295 K, for the sum over their triangles, in our DFT code, in which at least one calculation stopped for want of memory: 134 s on 16 vCPUs (AMD EPYC).", "LAK Fermi sheets at 295 K, for the sum over their triangles, in our DFT code (16 atoms): 211 s on 32 vCPUs (Intel Xeon).", "HSE06 Fermi sheets at 295 K, for the sum over their triangles, in our DFT code (16 atoms): 345 s on 16 vCPUs (AMD EPYC).", "r²SCAN with spin–orbit coupling Fermi sheets at 295 K, for the sum over their triangles, in our DFT code, in which at least one calculation stopped for want of memory, 2 runs: 449 to 476 s each on 16 vCPUs (AMD EPYC).", "r²SCAN with spin–orbit coupling Fermi sheets at 295 K, for the sum over their triangles, in our DFT code, 2 runs (16 atoms): 418 to 2,354 s each on 32 vCPUs (AMD EPYC).", "r²SCAN with spin–orbit coupling Fermi sheets at 295 K, for the sum over their triangles, in our DFT code, in which at least one calculation stopped for want of memory: 612 s on 32 vCPUs (Intel Xeon)."]}